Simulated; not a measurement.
{"step": "CCHCH(O)CHCC* + O* → CCHCH(O)CCC* + OH*", "face": "Ru(10-11)", "about": "Part of a network of reactions for the thermal atomic layer deposition of Ru on itself. The slab was cut from the crystal at rev-vdW-DF2's lattice (a = 2.711, c = 4.276 Å), and is 6.5 Å thick, with its lowest 50% of atoms held. In rev-vdW-DF2 its surface energy is 10% above that of the lowest face that was tried, (0001). In rev-vdW-DF2's tests of this slab with Cl, CO and an adatom, a finer k-mesh than the energies' moved an energy of adsorption by up to 0.02 eV (1.0%), a wider cell (where the site was the same) by 0.008 eV (0.4%), and more held layers by 0.09 eV (4.8%), where the percentages are of those energies' mean size.", "method": "Plane-wave PAW DFT in our DFT code. rev-vdW-DF2 made the structures and vibrations, from starts that learned potentials proposed, and r²SCAN+rVV10, optB88-vdW and RPBE are single points on those structures. optB88-vdW is close kin to rev-vdW-DF2, so their agreement shows little, and RPBE has no dispersion, so it binds large fragments too weakly. A star marks what is adsorbed. Each fragment is alone in its cell on a clean face, where a film that grows is crowded and rough. Energies are electronic, with no zero-point energy unless they say so. The slab is Ru56, with its lowest 28 atoms held, in a cell of 0.93 nm² by 22.5 Å, with a dipole correction. Its k-mesh is 2×2 shifted for structures and 3×3 for energies, which are extrapolated from a Gaussian smearing of 0.2 eV. Each energy had a search for lower electronic states. rev-vdW-DF2's also tested for a magnet, and the other methods have spin only where it found one. Wavenumbers are with the slab held still, so by the reduced mass the stretch of a bond to one of its atoms is too low, by up to about half where that atom is much the lighter. Reactants and products are each at their lowest found, and apart, from runs that aren't among those timed here. Atoms count as bonded within 1.22 times the sum of their covalent radii plus 0.1 Å, and hollows of different stacking aren't told apart.", "search": "The learned potential PET-MAD began 18 scans and 40 guesses with the bonds half made, and refined the lowest, which it also tried at 24 other places. Another learned potential climbed from 32 copies of the lowest tops. DFT tried 2 of the lowest paths, and a lower one may exist. Moves between sites and conformers are taken to be faster than the step. One calculator jumped between all these structures, which is the likely cause of any warning on its trajectory's energy.", "known_errors": ["Against 15 barriers of small molecules on Ru, Rh, Ir and NiAl, derived from measurements (three are those of functionals that match molecular beams, one of them RPBE), the mean absolute error was 0.41 eV (46% of the mean size) in rev-vdW-DF2, 0.50 (55%) in r²SCAN+rVV10, 0.35 (39%) in optB88-vdW and 0.16 (18%) in RPBE. On average rev-vdW-DF2 put the 7 from the gas 0.56 eV (77%) too low, the 5 splittings on the surface 0.29 eV (31%) too low and the 3 recombinations 0.28 eV (22%) too high. In rev-vdW-DF2, 29 differences between them of over 0.2 eV (0.87 on average) were 58% off, and 86% had the right sign. So rev-vdW-DF2 missed our pass mark (0.2 eV and 25%, with differences under 50% off and 85% right in sign). RPBE met it. Trends between faces are barely tested. No measured case had a halogen, a precursor or a large ligand, or was on Mo or a silicide.", "A random 162 steps were searched again on PET-MAD alone, about three times as hard and from another seed. In rev-vdW-DF2 its top was over 0.1 eV lower (about 14% of a typical barrier) in 24, and that much higher in 11. Only 10 of the lower ones were converged saddles that lead to the products, and those were at most 0.5 eV lower.", "As a test of the program alone, VASP made r²SCAN+rVV10 single points on the same structures for 1099 steps of smaller fragments without spin. Its barriers differed from our DFT code's by a mean 0.004 eV (0.6% of their mean size), and by at most 0.03."], "outcome": "The top is a saddle that was converged on DFT's forces, with a negative curvature along its mode. DFT relaxations from its two sides gave the structures before and after it. Those could stop at 0.05 eV/Å, so either may be a shelf and no true minimum.", "top_above_the_reactants_eV": {"rev-vdW-DF2": 1.76, "r²SCAN+rVV10": 1.86, "optB88-vdW": 1.77, "RPBE": 1.81, "range": "0.10 eV, 6% of their mean size (0.10 eV without RPBE)"}, "reaction_energy_eV": {"rev-vdW-DF2": 0.94, "r²SCAN+rVV10": 0.94, "optB88-vdW": 1.0, "RPBE": 0.9, "range": "0.10 eV, 11% of their mean size (0.06 eV without RPBE)", "signs": "agree"}, "rates": {"about": "By transition-state theory, at kT/h over the highest in free energy of the top and the two sides, with no tunnelling, diffusion or count of equivalent paths. Where two fragments meet, a constant is per site, and is to be multiplied by both coverages. The adsorbate's atoms vibrate harmonically on a rigid slab, with imaginary modes and those under 50 cm⁻¹ raised to that, which understates the entropy of what is loosely bound.", "°C": [200, 300, 400], "forward": {"rev-vdW-DF2_zero_point_change_to_the_top_eV": -0.16, "rev-vdW-DF2_prefactor_over_the_top_at_300_°C_per_s": "1.6e+13", "log10_rate_constant_per_s": {"rev-vdW-DF2": [-3.9, -0.9, 1.3], "r²SCAN+rVV10": [-4.9, -1.7, 0.6], "optB88-vdW": [-4.0, -0.9, 1.3], "RPBE": [-4.4, -1.2, 1.0], "range": [1.0, 0.8, 0.7], "range_without_RPBE": [1.0, 0.8, 0.7]}}, "backward": {"rev-vdW-DF2_zero_point_change_to_the_top_eV": -0.1, "rev-vdW-DF2_prefactor_over_the_top_at_300_°C_per_s": "2.2e+12", "log10_rate_constant_per_s": {"rev-vdW-DF2": [4.6, 5.9, 6.9], "r²SCAN+rVV10": [3.6, 5.1, 6.2], "optB88-vdW": [5.2, 6.4, 7.3], "RPBE": [3.8, 5.3, 6.3], "range": [1.6, 1.3, 1.1], "range_without_RPBE": [1.6, 1.3, 1.1]}}}, "in_rev-vdW-DF2": {"apart": {"CCHCH(O)CHCC*": "C to 4 Ru (×2); C to 2 Ru; C to 1 Ru (×2); O to 2 Ru", "O*": "O to 3 Ru", "CCHCH(O)CCC*": "C to 4 Ru (×2); C to 2 Ru (×2); O to 1 Ru; C to 1 Ru", "OH*": "O to 3 Ru"}, "along_the_path": {"before": {"eV_against_the_top_on_the_structures_mesh": -1.51, "parting_C3–H4_Å": 1.1, "forming_H4–O11_Å": 3.48, "bonded": "C to 4 Ru (×2); C to 2 Ru; C to 1 Ru (×2); O to 2 Ru; O to 4 Ru"}, "top": {"eV_against_the_top_on_the_structures_mesh": 0.0, "parting_C3–H4_Å": 1.54, "forming_H4–O11_Å": 1.13, "bonded": "C to 4 Ru (×2); C to 2 Ru; C to 1 Ru (×2); O to 2 Ru (×2)"}, "after": {"eV_against_the_top_on_the_structures_mesh": -0.07, "parting_C3–H4_Å": 1.98, "forming_H4–O11_Å": 1.0, "bonded": "C to 4 Ru (×2); C to 2 Ru; C to 1 Ru (×2); O to 2 Ru (×2)"}}, "at_the_top": {"bonds_to_the_slab_Å": {"C1–Ru(s)": [2.02, 2.02, 2.42, 2.42], "C2–Ru(s)": [2.14, 2.22], "C3–Ru(s)": [2.3], "O7–Ru(s)": [1.99, 2.14], "C8–Ru(s)": [2.2], "C10–Ru(s)": [2.12, 2.12, 2.19, 2.21], "O11–Ru(s)": [2.03, 2.05]}, "own_bonds_Å": {"C1–C2": 1.35, "C2–C3": 1.37, "C3–C5": 1.51, "C5–O7": 1.49, "C5–C8": 1.53, "C8–C10": 1.44}, "bader_charge_e": -2.41, "bader_charges_e": {"C1": -0.39, "C2": -0.37, "C3": -0.17, "C5": 0.4, "O7": -0.88, "C8": -0.1, "C10": -0.55, "O11": -0.96}, "work_function_eV": {"clean": 5.2, "with_it": 5.02}, "d_band_centre_of_the_bonded_atoms_when_clean_eV": -1.38, "largest_move_of_a_slab_atom_Å": 0.24, "wavenumbers_cm-1": "776i 179 201 251 269 286 317 350 361 380 407 419 481 482 512 522 561 644 690 736 833 925 966 1109 1117 1182 1204 1254 1277 1288 1571 2884 3009", "structure_Å": "C1 0.00 0.00 0.97; C2 0.17 1.20 1.59; C3 0.91 2.28 1.99; H4 2.42 1.97 2.04; C5 0.10 3.51 2.30; H6 -0.13 3.55 3.39; O7 -1.23 3.35 1.65; C8 0.71 4.82 1.82; H9 1.52 5.21 2.45; C10 0.00 5.70 0.93; O11 3.45 1.78 1.61; Ru(s) 1.23 -1.03 -0.25; Ru(s) 1.14 1.75 -0.24; Ru(s) -1.49 1.76 0.23; Ru(s) -1.45 -1.07 0.05; Ru(s) -1.50 4.49 0.04; Ru(s) 1.21 4.45 -0.29; Ru(s) 1.18 7.12 -0.24; Ru(s) -1.43 7.15 0.05; Ru(s) 3.49 0.39 0.11; Ru(s) 3.48 3.08 0.05"}}, "run_times": ["a search for a fragment's poses with the learned potential PET-MAD (66 atoms): 456 s on 16 vCPUs (AMD EPYC).", "a search for a step's saddles with the learned potential PET-MAD (67 atoms): 665 s on 16 vCPUs (AMD EPYC).", "rev-vdW-DF2 search for a saddle and its ends in our DFT code, with the learned potential PET-MAD choosing the steps (67 atoms): 405 s on 16 vCPUs (AMD EPYC).", "rev-vdW-DF2 relaxation of a slab in our DFT code (56 atoms): 27 s on 16 vCPUs (AMD EPYC).", "rev-vdW-DF2 single point on a slab in our DFT code, with a search for lower electronic states, 3 runs (56 to 67 atoms): 19 to 285 s each on 16 vCPUs (AMD EPYC).", "r²SCAN+rVV10 single point on a slab in our DFT code, with a search for lower electronic states, 2 runs (56 to 67 atoms): 134 to 198 s each on 16 vCPUs (AMD EPYC, Intel Xeon).", "optB88-vdW single point on a slab in our DFT code, with a search for lower electronic states, 2 runs (56 to 67 atoms): 45 to 79 s each on 16 vCPUs (AMD EPYC, Intel Xeon).", "RPBE single point on a slab in our DFT code, with a search for lower electronic states, 2 runs (56 to 67 atoms): 24 to 65 s each on 16 vCPUs (AMD EPYC, Intel Xeon).", "searches for saddles and their ends with a learned potential, and not DFT (67 atoms): 11 s on one shared H100.", "rev-vdW-DF2 force constants of an adsorbate by finite differences in our DFT code, 2 runs (67 atoms): 367 to 384 s each on 16 vCPUs (AMD EPYC)."]}